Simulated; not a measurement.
{"formula": "MnC4H4O4·4H2O", "space_group": "P-1", "property": "electronic permittivity and Born charges", "method": {"name": "HSE06 perturbation theory, with the ions held, on the structure from r²SCAN+U+rVV10 (U = 1.7 eV on Mn), in its magnetic order", "program": "dft", "known_error": "In our tests of HSE06 on 15 magnetic insulators, beside four in which it gave no value or didn't finish, the electronic permittivity was typically 6% from the measured one, and no crystal's mean error was much over 10%, except in two compounds of Eu, whose values were 20 and 51% too high, but no tested crystal was molecular or hydrogen-bonded or was made of layers or chains."}, "notes": ["The indices and the reflectance, at normal incidence, hold well below the gap and above the vibrations, and the polarisability is by Clausius and Mossotti's relation. A single permittivity is a mean over directions, and the single index and the reflectance follow from the mean electronic permittivity. The principal indices are listed lowest first, and the birefringence is their spread.", "Tensors have x along a and y in the plane of a and b, and a Born tensor is that of the atom at its site's listed position, with a row for each direction of the field. An element's sites are numbered in the structure's order.", "The structure's stability wasn't tested in HSE06.", "The remaining notes are on the crystal's structure and ground state.", "In our tests on oxides of divalent Mn or Ni, the gap in r²SCAN with a U was mostly too narrow, by up to 1.8 eV.", "r²SCAN+U+rVV10 can choose the wrong magnetic order, or give one to a crystal that really has none."], "caution": "The crystal's structure or ground state is in some doubt; see the notes after the results.", "values": {"electronic_permittivity": 2.44, "refractive_index": 1.56, "principal_refractive_indices": [1.471, 1.592, 1.623], "birefringence": 0.152, "reflectance_below_the_gap": 0.048, "electronic_polarisability_Å3_per_formula_unit": 15.8, "electronic_permittivity_tensor": [[2.41, 0.19, 0.04], [0.19, 2.32, 0.02], [0.04, 0.02, 2.61]], "born_charges_e": [{"site": "Mn", "mean": 2.37, "tensor": [[2.35, 0, 0.03], [0.06, 2.28, -0.16], [0.16, -0.33, 2.47]]}, {"site": "H1", "mean": 0.06, "tensor": [[0.11, 0, 0.05], [0.01, 0.06, 0.01], [0.02, -0.04, 0.02]]}, {"site": "H2", "mean": 0.06, "tensor": [[0.04, 0.02, 0], [0, 0.13, 0.05], [-0.04, 0.01, 0.01]]}, {"site": "H3", "mean": 0.63, "tensor": [[0.36, 0.17, 0.15], [0.08, 0.92, 0.32], [0.14, 0.41, 0.59]]}, {"site": "H4", "mean": 0.62, "tensor": [[0.44, 0.09, 0.26], [0.11, 0.47, 0.24], [0.27, 0.22, 0.95]]}, {"site": "H5", "mean": 0.66, "tensor": [[1.07, -0.15, -0.41], [-0.08, 0.29, 0.01], [-0.56, 0.04, 0.62]]}, {"site": "H6", "mean": 0.64, "tensor": [[0.96, 0.39, -0.24], [0.35, 0.63, -0.16], [-0.15, -0.11, 0.33]]}, {"site": "C1", "mean": -0.11, "tensor": [[-0.18, -0.28, 0], [-0.26, -0.21, 0.01], [0.13, 0.15, 0.05]]}, {"site": "C2", "mean": 1.77, "tensor": [[1.39, 0.88, 0.6], [0.89, 1.08, 0.14], [0.49, 0.15, 2.82]]}, {"site": "O1", "mean": -1.22, "tensor": [[-1.32, -0.15, 0.1], [-0.15, -1.25, -0.18], [0.21, -0.24, -1.1]]}, {"site": "O2", "mean": -1.68, "tensor": [[-1.28, -0.03, -0.29], [-0.1, -1.12, -0.01], [0, 0.25, -2.63]]}, {"site": "O3", "mean": -1.17, "tensor": [[-1.23, -0.17, 0.09], [-0.17, -1.03, -0.13], [0.02, -0.18, -1.26]]}, {"site": "O4", "mean": -1.43, "tensor": [[-1.54, -0.77, -0.33], [-0.72, -1.11, -0.21], [-0.62, -0.49, -1.65]]}]}, "structure": {"cell": {"a": 5.212, "b": 5.298, "c": 7.781, "alpha": 84.19, "beta": 76.22, "gamma": 78.66}, "sites": [["Mn", "1a", 0, 0, 0], ["H", "2i", 0.1312, 0.3205, 0.3484], ["H", "2i", 0.1525, 0.4389, 0.6504], ["H", "2i", 0.2019, 0.4496, 0.058], ["H", "2i", 0.2725, 0.8396, 0.6414], ["H", "2i", 0.4299, 0.259, 0.9465], ["H", "2i", 0.442, 0.9974, 0.7102], ["C", "2i", 0.0309, 0.5083, 0.4002], ["C", "2i", 0.2109, 0.6978, 0.3154], ["O", "2i", 0.2351, 0.2872, -0.0006], ["O", "2i", 0.2515, 0.7276, 0.1452], ["O", "2i", 0.3006, 0.8919, 0.7518], ["O", "2i", 0.3162, 0.8138, 0.4039]], "relaxed_in": "r²SCAN+U+rVV10 (U = 1.7 eV on Mn)", "starting_structure": "a measured one from the Crystallography Open Database"}, "ground_state": {"method": "r²SCAN+U+rVV10", "program": "dft", "energy_above_hull_meV_per_atom": 51, "magnetic_order": "ferromagnetic", "kind_of_order_is_decided_in_this_method": false}, "notes_on_the_results": {"notes": ["The remaining notes are on the crystal's structure and ground state.", "Its volume ends 5% smaller than in the measured structure from which it began. The calculation leaves out thermal and zero-point expansion.", "The magnetic order is undecided, since the lowest states are too close to rank with confidence."]}, "run_times": {"this_property": ["HSE06 single point (25 atoms, 18 k-points, spin-polarised): 21 s on 16 vCPUs (AMD EPYC).", "HSE06 DFPT permittivity and Born charges with their ground state (25 atoms, 18 k-points, further k-points of its own for the field's response, spin-polarised): 3.2 min on 16 vCPUs (AMD EPYC).", "Together these used 58 vCPU-minutes."]}}